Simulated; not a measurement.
{"subject": "A step of wet etching: the Si–H bond of SiH(SiH₃)₂–H, attacked in water by H₂SO₅, as an oxidant, with 3 further water molecules", "context": "The cluster is a free molecule that stands for one site of silicon, with no lattice to hold it. The etchant is met in sulfuric acid with H₂O₂. Clusters and etchants are crossed systematically, so this needn't be a workable etch, and one step's rate isn't a film's etch rate.", "cluster_smiles": "[SiH3][SiH:1]([SiH3])[H:2]", "etchant_smiles": "[OH:3][O:4]S(O)(=O)=O", "numbered_atoms": "1 is the centre, 2 leaves it, and 3 or an atom like it attacks, and parts from 4. Protons on N, O, S and halogens are free to move, so the names are of the starting forms.", "total_charge": 0, "method": {"search": "A learned potential (OrbMol-v2), with a correction for the solvent that we fitted to DFT, searched at random for the complexes, intermediates and saddles, with protons passing directly or by way of the other molecules. It kept only paths on which the named etchant breaks the named bond, though a water may bind the centre too, and which leave the cluster's other bonds whole. So an attack by another of the molecules, on another bond or on a capping group may be faster. Most of that search ran on a quicker network that we taught to copy the potential, which then refined the lowest. A further search sought only a 1,2-shift, in which the oxidant's O binds one end of the bond, and the other end moves on to it as the oxidant splits. All structures are closed shells, so no path by way of radicals, or of the solid's own electrons and holes, was searched.", "structures_and_vibrations": "B3LYP-D4 in PySCF, in a C-PCM continuum of water with SMD's radii (but at least 2 Å for metals), then converged the lowest candidates, followed each saddle downhill to both its ends by relaxations in short steps, and gave the vibrations, by differences of its forces. Its basis is def2-SVP on H to F, and def2-TZVP on heavier atoms without the main groups' f functions, with diffuse functions on N, chalcogens and halogens. Every structure, vibration and energy here is from DFT or beyond. ", "energies": "Final energies are single points by PySCF, in the def2-TZVPD basis with density fitting, in SMD's continuum of water at 25 °C, with SMD18's radii for Br and I and at least 2 Å for each metal. Elements past Kr have def2's scalar-relativistic core potentials, and there is no other relativity, no spin–orbit coupling and no counterpoise correction. The second continuum is C-PCM, with 1.2 times the van der Waals radii (1.32 Å for H, and at least 2.4 Å for metals) and no surface tensions. The values in a vacuum are on the same structures. There most ions with two or more negative charges don't bind their last electrons, which only the basis holds in. CCSD(T) is a composite estimate of its basis limit in a vacuum, with ωB97M-V's solvation energy added: Hartree–Fock in quadruple zeta, MP2's correlation extrapolated from triple and quadruple zeta (both by PySCF), and Psi4's DLPNO-CCSD(T) less its local MP2 in triple zeta, with its normal cut-offs, but for a tight one on pairs and looser ones on triples. The bases are jun-cc-pV(n+d)Z for H, B to F and Al to Cl, cc-pwCVnZ for the d block, and aug-cc-pwCVnZ less its highest diffuse shell for the heavier p block, with core potentials from Cu on. The d block's outer cores and the heavier p block's d shells are correlated, and other cores are frozen. On 14 small reactions of ours, the local approximation was 0.014 eV (0.6% of their mean size) from canonical CCSD(T) on average, and at most 0.04 eV (3%), and bound every complex a little too weakly.", "charges_and_bond_orders": "Charges, Wiberg's bond orders (both in intrinsic atomic orbitals) and frontier levels are ωB97M-V's in SMD. Atoms are numbered by their lines in that point's own structure, and angles are in degrees.", "free_energies": "A free energy adds to each method's energy the zero-point and thermal terms of a rigid rotor and harmonic oscillator, with Grimme's free-rotor entropy for soft modes, at 1 mol/L. Each state is the lowest arrangement that was found for it, with no symmetry number or entropy of conformers, so values are for one bond. Changes of conformer and of hydrogen bonds, the moves of protons away from an intermediate's centre or within the reactants' and products' complexes, and a metal's uptake of water are all taken to be fast.", "barriers_and_rates": "The barrier is the largest rise in free energy along the path, from the separate reactants, their complex, or any intermediate that is reached before that rise's top. B3LYP-D4, with estimated thermal terms, judges which minima off the path are so reached. But where such a minimum seemed deep enough to raise the barrier, and its way in lay within about 30 kJ/mol of that top, ωB97M-V at 25 °C settles it for all methods. Every method's barrier is along the path that is lowest by ωB97M-V, which needn't be its own lowest. Rates are Eyring's, with no tunnelling or recrossing. The continuum is that of pure water at 25 °C at every temperature, which is a rough stand-in for a hot or concentrated bath, and its own entropy is counted in the energy. Bringing molecules together costs a gas's entropy here, so a barrier from the separate reactants probably grows too fast with temperature, by roughly 15 kJ/mol in 100 K, and these rates give no reliable activation energy."}, "known_errors": "These calculations missed their check against measurements, in every method. On 31 measured rates of molecules in water, ωB97M-V's barriers are 13 kJ/mol (17%) off on average, which is over a hundredfold in rate. It orders 49 of 53 clearly different pairs of molecules' rates rightly, but its differences are about as far off as the measured ones are large. Against 19 etch rates of Si, Ge and their compounds, each taken as one site's barrier, it's 27 kJ/mol (30%) off, and orders only 16 of 21 clear pairs rightly, so it doesn't predict selectivities. Its 22 activation energies are 30 kJ/mol (51%) too low on average. No molecule tested an oxidation, fluoride's attack on Si, or any bond of Si or Ge but Si–O, and nothing tested HfO₂, ZrO₂, a low-k film or any III–V compound but AlN. For Si–Si and Si–H bonds, ωB97M-V's barriers are 4 kJ/mol (5%) off on average against five etch rates of silicon, in baths with no oxidant. In our oxidations by peroxides, ωB97M-V is on average 14 kJ/mol (about 12% of the barrier) above CCSD(T) at 100 highest saddles whose O–O is over 1.7 Å, by up to 49, but on average level with it at 292 shorter ones. So a barrier with a long O–O is probably too high, and its choice between two mechanisms with unlike O–O lengths is unreliable. The products' complex is the lowest oxidised form that was found, which may lie further steps beyond the last saddle. In our own tests, three new searches in place of the one, with an earlier and less thorough way of following them up, moved 102 barriers by 4 kJ/mol (6%) on average, 13 of them by over 10, and by at most 26. Converging and vibrating the structures again in a triple-zeta basis on every atom moved 21 smaller cases' barriers by 1.2 kJ/mol (1.4%) on average, and by at most 4. The forces leave out the grid's response. Adding it, on a finer grid, moved 34 structures' free energies by 0.3 kJ/mol on average (0.4% of a typical barrier), and by at most 3.", "separate_reactants": {"about": "The zero of every level is the cluster alone at 1 mol/L, and the etchant together with its waters at 1 mol/L, each in the continuum. That leaves out the coming together of HSO₅⁻ and H₃O⁺ from a dilute bath, whose free energy is +20 kJ/mol by ωB97M-V at 1 mol/L, from three waters round each.", "cluster": {"centre": "Si2", "centre's_charge": 0.2, "centre's_neighbours": [{"atoms": "Si2–H7", "group": "H, which leaves", "length_ang": 1.489, "bond_order": 0.96, "charge": -0.11}, {"atoms": "Si2–Si1", "group": "SiH₃", "length_ang": 2.347, "bond_order": 1.01, "charge": 0.4, "angle_from_the_leaving_atom": 110}, {"atoms": "Si2–Si3", "group": "SiH₃", "length_ang": 2.348, "bond_order": 1.01, "charge": 0.4, "angle_from_the_leaving_atom": 110}, {"atoms": "Si2–H8", "group": "H", "length_ang": 1.489, "bond_order": 0.96, "charge": -0.11, "angle_from_the_leaving_atom": 108}], "highest_filled_eV": -9.796, "lowest_empty_eV": 1.121}, "etchant_with_its_waters": {"molecules": "HSO₅⁻ + H₃O⁺ + 2 H₂O", "highest_filled_eV": -10.793}}, "mechanism": "oxidation in one step", "lowest_path_found": [{"point": "the reactants' complex", "molecules": "HSO₅⁻ + Si₃H₈ + H₃O⁺ + 2 H₂O", "free_energy_at_25_C_kJ_per_mol": {"ωB97M-V": 31.7, "PBE0-D3(BJ)": 33.0, "r²SCAN-D4": 34.2, "LC-ωPBE-D3(BJ)": 30.6, "ωB97M-V in C-PCM": 36.5}, "energy_without_thermal_terms_by_ωB97M-V_kJ_per_mol": -20.9, "centre": "Si2", "centre's_charge": 0.19, "centre's_neighbours": [{"atoms": "Si2–H4", "group": "H, which leaves", "length_ang": 1.49, "bond_order": 0.96, "charge": -0.12}, {"atoms": "Si2–Si1", "group": "SiH₃", "length_ang": 2.353, "bond_order": 1.0, "charge": 0.39, "angle_from_the_leaving_atom": 109}, {"atoms": "Si2–Si3", "group": "SiH₃", "length_ang": 2.355, "bond_order": 1.0, "charge": 0.4, "angle_from_the_leaving_atom": 109}, {"atoms": "Si2–H17", "group": "H", "length_ang": 1.487, "bond_order": 0.97, "charge": -0.11, "angle_from_the_leaving_atom": 107}]}, {"point": "saddle 1", "what": "Between the two ends of its descents, Si2–O5 forms, H4–O5 forms, Si2–H4 breaks, O5–O6 breaks and H22 moves from O12 to O8.", "unstable_mode_per_cm": "774i", "that_mode_mostly_changes": ["H4–O5", "Si2–H4"], "free_energy_at_25_C_kJ_per_mol": {"ωB97M-V": 144.9, "PBE0-D3(BJ)": 113.6, "r²SCAN-D4": 80.5, "LC-ωPBE-D3(BJ)": 163.7, "ωB97M-V in C-PCM": 153.8}, "energy_without_thermal_terms_by_ωB97M-V_kJ_per_mol": 101.8, "centre": "Si2", "centre's_charge": 0.25, "centre's_neighbours": [{"atoms": "Si2–H4", "group": "H, which leaves", "length_ang": 1.586, "bond_order": 0.64, "charge": -0.01}, {"atoms": "Si2–Si1", "group": "SiH₃", "length_ang": 2.349, "bond_order": 0.99, "charge": 0.43, "angle_from_the_leaving_atom": 103}, {"atoms": "Si2–Si3", "group": "SiH₃", "length_ang": 2.348, "bond_order": 1.0, "charge": 0.42, "angle_from_the_leaving_atom": 108}, {"atoms": "Si2–O5", "group": "OH(O)", "length_ang": 2.945, "bond_order": 0.11, "charge": -0.41, "hydrogen_bonds_accepted": 0, "angle_from_the_leaving_atom": 6}, {"atoms": "Si2–H17", "group": "H", "length_ang": 1.488, "bond_order": 0.96, "charge": -0.1, "angle_from_the_leaving_atom": 105}], "other_changing_bonds": [{"atoms": "H4–O5", "length_ang": 1.376, "bond_order": 0.29}, {"atoms": "O5–O6", "length_ang": 1.763, "bond_order": 0.61}, {"atoms": "O8–H22", "length_ang": 1.548, "bond_order": 0.18}, {"atoms": "O12–H22", "length_ang": 1.024, "bond_order": 0.65}]}, {"point": "the products' complex", "molecules": "Si₃H₇SO₄⁻ + H₃O⁺ + 3 H₂O", "free_energy_at_25_C_kJ_per_mol": {"ωB97M-V": -396.2, "PBE0-D3(BJ)": -394.5, "r²SCAN-D4": -385.9, "LC-ωPBE-D3(BJ)": -404.1, "ωB97M-V in C-PCM": -396.4}, "energy_without_thermal_terms_by_ωB97M-V_kJ_per_mol": -456.9, "centre": "Si2", "centre's_charge": 0.61, "centre's_neighbours": [{"atoms": "Si2–H4", "group": "H(O), which leaves", "length_ang": 3.057, "bond_order": 0, "charge": 0.4}, {"atoms": "Si2–Si1", "group": "SiH₃", "length_ang": 2.35, "bond_order": 0.97, "charge": 0.38}, {"atoms": "Si2–Si3", "group": "SiH₃", "length_ang": 2.351, "bond_order": 0.97, "charge": 0.39}, {"atoms": "Si2–O6", "group": "O(S)", "length_ang": 1.72, "bond_order": 0.65, "charge": -0.92, "hydrogen_bonds_accepted": 0}, {"atoms": "Si2–H17", "group": "H", "length_ang": 1.483, "bond_order": 0.94, "charge": -0.12}]}], "barrier": {"at_25_C_kJ_per_mol": {"ωB97M-V": 144.9, "PBE0-D3(BJ)": 113.6, "r²SCAN-D4": 80.5, "LC-ωPBE-D3(BJ)": 163.7, "ωB97M-V in C-PCM": 153.8}, "range_over_the_methods_kJ_per_mol": 83.2, "that_range_as_percent_of_ωB97M-V's_barrier": 57, "by_ωB97M-V_it_runs": "from the separate reactants to saddle 1", "its_parts_by_ωB97M-V_kJ_per_mol": {"energy_in_a_vacuum": 104.3, "the_continuum": -2.5, "zero_point_energy": -4.8, "thermal_enthalpy": 2.8, "minus_T_times_entropy": 45.1}, "the_same_rise_by_the_structures'_B3LYP-D4_kJ_per_mol": 103.7}, "rates": [{"celsius": 25, "barrier_by_ωB97M-V_kJ_per_mol": 144.9, "log10_of_the_rate_per_second_with_1_mol_per_L_of_etchant_with_its_parts_together": {"ωB97M-V": -12.6, "PBE0-D3(BJ)": -7.1, "r²SCAN-D4": -1.3, "LC-ωPBE-D3(BJ)": -15.9, "ωB97M-V in C-PCM": -14.2}}, {"celsius": 80, "barrier_by_ωB97M-V_kJ_per_mol": 153.9, "log10_of_the_rate_per_second_with_1_mol_per_L_of_etchant_with_its_parts_together": {"ωB97M-V": -9.9, "PBE0-D3(BJ)": -5.3, "r²SCAN-D4": -0.4, "LC-ωPBE-D3(BJ)": -12.7, "ωB97M-V in C-PCM": -11.2}}, {"celsius": 130, "barrier_by_ωB97M-V_kJ_per_mol": 162.1, "log10_of_the_rate_per_second_with_1_mol_per_L_of_etchant_with_its_parts_together": {"ωB97M-V": -8.1, "PBE0-D3(BJ)": -4.0, "r²SCAN-D4": 0.3, "LC-ωPBE-D3(BJ)": -10.5, "ωB97M-V in C-PCM": -9.2}}], "net_reaction": {"about": "That bond's reaction with the neutral reagent, between separate molecules in the continuum with no explicit water, each at 1 mol/L but for water, which is pure. The path's own products may differ from these, as by taking up water. Against eight measured equilibria, ωB97M-V's net reactions are 28 kJ/mol (109%) too favourable for the four in which HF replaces a borate's OH, and 6 (47%) off on average for the rest.", "smiles": "O=S(=O)(O)OO + [SiH3][SiH2][SiH3] >> O=S(=O)(O)O + O[SiH]([SiH3])[SiH3]", "free_energy_at_25_C_kJ_per_mol": {"ωB97M-V": -421.0, "PBE0-D3(BJ)": -415.0, "r²SCAN-D4": -409.7, "LC-ωPBE-D3(BJ)": -425.1, "CCSD(T)": -429.4, "ωB97M-V in C-PCM": -417.4}, "energy_without_thermal_terms_by_ωB97M-V_kJ_per_mol": -427.2}, "other_saddles_or_held_points": {"about": "These are the structures' own B3LYP-D4 energies, with no thermal terms, above the reactants' complex. None is on the paths above.", "list": [{"between": ["the reactants' complex", "the products' complex"], "is_a_saddle": true, "energy_kJ_per_mol": 115.3, "changing_bonds_ang": ["Si–H 1.55", "Si–O 1.88", "H–O 1.81", "O–O 1.67", "O–H 1.51", "O–H 1.48", "O–H 1.04", "O–H 1.04"]}]}, "starts_in_the_search": 11490, "doubts": ["Some of these results are doubtful; see the notes after them."], "series": ["Si–H, with H or SiH₃ on the centre, in which what changes is the number of SiH₃ groups on the centre", "MH–H with two M′H₃ groups, in which what changes is the elements M and M′", "SiH(SiH₃)₂–H with each etchant"], "structures_ang": {"the separate cluster": ["Si 0.111 -1.782 0.814", "Si -0.860 0.305 0.353", "Si 0.521 1.559 -1.073", "H 0.327 -2.533 -0.451", "H 1.427 -1.596 1.481", "H -0.759 -2.597 1.703", "H -2.189 0.105 -0.289", "H -1.071 1.049 1.626", "H -0.070 2.893 -1.359", "H 0.709 0.839 -2.360", "H 1.854 1.757 -0.445"], "the reactants' complex": ["Si 0.917 -1.918 -1.411", "Si 2.227 0.013 -1.712", "Si 1.068 1.709 -2.863", "H 3.442 -0.351 -2.494", "O -1.997 0.458 -0.651", "O -0.682 0.817 -0.196", "S -0.745 2.132 0.820", "O 0.659 2.178 1.187", "O -1.638 1.737 1.912", "O -1.240 3.246 0.049", "O -2.309 -1.792 0.899", "O -1.085 -0.640 2.886", "O 1.409 -0.327 2.485", "H -0.331 -1.847 -2.214", "H 0.547 -2.093 0.017", "H 1.667 -3.130 -1.839", "H 2.693 0.509 -0.391", "H -0.311 1.281 -3.210", "H 1.776 2.027 -4.134", "H 0.996 2.955 -2.060", "H -2.168 -0.365 -0.119", "H 1.382 0.530 2.010", "H -1.909 -2.588 0.510", "H -3.225 -2.036 1.109", "H -1.513 -1.208 2.161", "H -1.363 0.300 2.652", "H -0.057 -0.639 2.746", "H 1.788 -0.957 1.850"], "saddle 1": ["Si -3.549 -0.900 -0.519", "Si -1.850 -0.796 1.099", "Si -1.625 1.237 2.250", "H -0.537 -1.028 0.240", "O 0.636 -1.461 -0.334", "O 2.062 -1.962 -1.242", "S 2.402 -0.868 -2.326", "O 3.087 0.245 -1.629", "O 3.298 -1.572 -3.230", "O 1.151 -0.422 -2.937", "O 1.934 -0.343 1.809", "O 1.762 1.631 0.073", "O -0.334 1.386 -1.353", "H -3.404 -2.144 -1.317", "H -4.870 -0.905 0.163", "H -3.461 0.279 -1.414", "H -1.908 -1.949 2.037", "H -1.598 2.371 1.296", "H -0.375 1.228 3.053", "H -2.789 1.386 3.163", "H 1.167 -1.195 0.469", "H 2.360 1.150 -0.606", "H 2.864 -0.560 1.986", "H 1.490 -0.354 2.673", "H 0.838 1.618 -0.393", "H 1.740 0.996 0.854", "H 0.064 0.756 -1.997", "H -0.553 2.179 -1.866"], "the products' complex": ["Si -0.656 -2.947 0.849", "Si 1.230 -1.545 0.826", "Si 3.150 -2.559 -0.074", "H 0.891 1.491 0.933", "O 0.729 2.331 1.412", "O 0.879 -0.104 -0.047", "S 0.374 -0.074 -1.579", "O 0.655 1.290 -2.004", "O 1.155 -1.091 -2.261", "O -1.052 -0.386 -1.516", "O -2.771 0.568 0.405", "O -1.131 3.378 -1.804", "O -1.668 2.863 0.646", "H -0.373 -4.065 1.787", "H -0.913 -3.506 -0.501", "H -1.857 -2.210 1.320", "H 1.497 -0.999 2.178", "H 4.066 -1.520 -0.612", "H 3.847 -3.300 1.012", "H 2.799 -3.519 -1.149", "H 0.826 2.113 2.352", "H -0.521 2.625 -1.985", "H -2.706 -0.006 1.185", "H -2.179 0.158 -0.269", "H -1.515 3.123 -0.339", "H -1.881 3.257 -2.408", "H -0.732 2.683 1.024", "H -2.143 1.950 0.618"]}, "notes_on_the_results": {"doubts": ["The structures' own method gives a barrier 41 kJ/mol lower, so ωB97M-V's own saddle may lie elsewhere."]}, "run_times": ["search by a learned potential (OrbMol-v2) plus a model of solvation, 2 runs (28 atoms): 378 to 785 s each on 32 vCPUs (AMD EPYC).", "convergence of saddles, with the descents to their ends, by B3LYP-D4 in C-PCM water, in PySCF, 2 runs (28 atoms): 912 to 1,783 s each on 16 vCPUs (AMD EPYC, Intel Xeon).", "relaxation of the lowest candidates by B3LYP-D4 in C-PCM water, in PySCF, 3 runs (28 atoms): 123 to 672 s each on 16 vCPUs (AMD EPYC, Intel Xeon).", "vibrations by B3LYP-D4 in C-PCM water, in PySCF, 3 runs (28 atoms): 612 to 799 s each on 32 vCPUs (AMD EPYC, Intel Xeon).", "def2-TZVPD single points in PySCF, in four functionals in SMD water, and in ωB97M-V also in C-PCM and a vacuum, 4 runs (28 atoms): 594 to 755 s each on 8 vCPUs (AMD EPYC, Intel Xeon).", "search by a learned potential (OrbMol-v2) plus a model of solvation, 5 runs (11 to 17 atoms): 17 to 750 s each on 16 vCPUs (AMD EPYC, Intel Xeon).", "relaxation of the lowest candidates by B3LYP-D4 in C-PCM water, in PySCF, 4 runs (7 to 12 atoms): 43 to 125 s each on 4 vCPUs (AMD EPYC).", "vibrations by B3LYP-D4 in C-PCM water, in PySCF, 4 runs (7 to 12 atoms): 86 to 205 s each on 4 vCPUs (AMD EPYC).", "relaxation of the lowest candidates by B3LYP-D4 in C-PCM water, in PySCF, 2 runs (17 atoms): 199 to 1,300 s each on 8 vCPUs (AMD EPYC).", "vibrations by B3LYP-D4 in C-PCM water, in PySCF, 2 runs (17 atoms): 233 to 281 s each on 16 vCPUs (AMD EPYC).", "def2-TZVPD single points in PySCF, in four functionals in SMD water, and in ωB97M-V also in C-PCM and a vacuum, 6 runs (7 to 17 atoms): 76 to 347 s each on 4 vCPUs (AMD EPYC).", "search by a learned potential (OrbMol-v2) plus a model of solvation, 2 runs (7 to 8 atoms): 141 to 193 s each on 4 vCPUs (AMD EPYC)."]}